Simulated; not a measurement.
{"formula": "LaAu", "space_group": "Pnma", "property": "relaxed structure and ground state", "method": {"name": "BLYP", "program": "dft", "in_general": "The crystal is relaxed with density functional theory in a plane-wave PAW code, using BLYP, a GGA functional, with spin. DFT starts from a learned potential's guess (PET-MAD or PET-OMat) where that lies near the starting structure, and from the starting structure too where the guess goes far. A few collinear magnetic orders are tried wherever a moment survives, and the relaxation keeps the starting symmetry unless such an order lowers it. All this is at 0 K, for perfectly ordered crystals, without zero-point energy, spin–orbit coupling, a Hubbard U or long-range dispersion forces."}, "values": {"volume_Å3_per_atom": 29.74, "density_g_per_cm3": 9.38, "formation_energy_eV_per_atom": -0.983, "band_gap_eV": 0.0, "magnetic_order": "none"}, "structure": {"cell": {"a": 7.806, "b": 4.98, "c": 6.119}, "sites": [["La", "4c", 0.1869, 0.25, 0.1522], ["Au", "4c", 0.0457, 0.25, 0.6634]], "relaxed_in": "BLYP", "starting_structure": "a calculated one from the Materials Project", "before_relaxation": {"space_group": "Pnma", "cell": {"a": 7.651, "b": 4.894, "c": 5.885}, "sites": [["La", "4c", 0.1878, 0.25, 0.147], ["Au", "4c", 0.0399, 0.25, 0.6513]]}}, "notes_on_the_results": {"notes": ["Relaxed LaAu: space group Pnma, 8 atoms in the primitive cell, 29.74 Å³ per atom, 9.38 g/cm³", "Neighbours: La has 7 Au at 3.19 to 3.40 Å. Au has 7 La at 3.19 to 3.40 Å and 2 Au at 3.27 Å.", "Formation energy: −0.983 eV per atom, from double hcp La (space group P6_3/mmc) and fcc Au (space group Fm-3m).", "Magnetism: no moments. No lower state came from starting with parallel or opposed spins.", "Band gap (BLYP): none, so it is a metal. The density of states at the Fermi level, averaged over about 0.1 eV, is 1.05 per eV per atom."]}, "run_times": {"this_calculation": ["BLYP single point, 10 runs (8 atoms): from 10 s (144 k-points, spin-polarised, light settings) to 31 s (400 k-points) on 4 vCPUs, summing to 3.1 min.", "BLYP single point, 2 runs (16 atoms, 105 k-points, spin-polarised, light settings): 13 to 46 s each on 16 vCPUs.", "BLYP relaxation (8 atoms, 180 k-points, 6 steps): 44 s on 4 vCPUs (Intel Xeon).", "BLYP single point with band energies (8 atoms, 200 k-points, bands at 180 k-points): 7 s on 16 vCPUs (AMD EPYC).", "Together these used 33 vCPU-minutes."]}}